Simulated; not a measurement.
{"formula": "Y5Te5S2", "space_group": "C2/m", "property": "plasma frequency and Fermi velocity", "method": {"name": "r²SCAN+rVV10", "program": "The DFT code and BoltzTraP2 26.3.1", "known_error": "In our tests on 28 metals, its plasma frequencies missed the measured ones by 13% in the median and were mostly too high, most of all in the magnets Fe and FeSn, at 1.7 and 2.6 times the measured."}, "notes": ["BoltzTraP2 interpolated the bands from 208 irreducible k-points. The sums over the Fermi surface are at 300 K, without spin–orbit coupling. The plasma frequency is Drude's, unscreened. All electrons are taken to have one mean free path λ, which isn't calculated. Correlations that make electrons heavier are left out."], "values": {"plasma_frequency_eV": 1.87, "rms_fermi_velocity_1e5_m_per_s": 4.98, "resistivity_times_mean_free_path_1e-16_ohm_m2": 72.7, "lowest_plasma_frequency_eV": 1.03, "highest_plasma_frequency_eV": 2.63, "resistivity_times_mean_free_path_along_best_axis_1e-16_ohm_m2": 37.5, "resistivity_times_mean_free_path_along_worst_axis_1e-16_ohm_m2": 222}, "structure": {"cell": {"a": 13.942, "b": 4.163, "c": 12.41, "beta": 105.97}, "sites": [["Y", "2a", 0, 0, 0], ["Y", "4i", 0.1058, 0, 0.3999], ["Y", "4i", 0.3245, 0, 0.198], ["Te", "2d", 0, 0.5, 0.5], ["Te", "4i", 0.249, 0, 0.6445], ["Te", "4i", 0.3356, 0, 0.9456], ["S", "4i", 0.0393, 0, 0.7936]], "relaxed_in": "r²SCAN+rVV10", "starting_structure": "a calculated one from the Alexandria database"}, "ground_state": {"method": "r²SCAN+rVV10", "program": "dft", "energy_above_hull_meV_per_atom": 49, "magnetic_order": "none"}, "notes_on_the_results": {"notes": ["The plasma frequency is 2.63 eV along b, 1.58 at 11° from a and 1.03 at 11° from the normal to the ab plane, with a root mean square of 1.87. On their own k-mesh, these sums have 0.16 states per eV and atom at the Fermi level.", "The resistivity times λ is 37.5 × 10⁻¹⁶ Ω m² along b, 99.2 at 9° from a and 222 at 9° from the normal to the ab plane, with a harmonic mean of 72.7."]}, "run_times": {"this_property": ["r²SCAN+rVV10 single point with band energies, 3 runs (12 atoms, 150 k-points): from 8 s (bands at 64 k-points) to 42 s (bands at 320 k-points) on 16 vCPUs, summing to 67 s.", "BoltzTraP2, band interpolation and Boltzmann transport, 2 runs (12 atoms, 3 bands): 2 s (64 irreducible k-points) and 2 s (208 irreducible k-points) on 4 vCPUs (Intel Xeon).", "Together these used 18 vCPU-minutes."]}}